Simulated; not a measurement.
{"formula": "LaRu2Ga2", "space_group": "I4/mmm", "property": "electric field gradients and quadrupole couplings", "method": {"name": "r²SCAN", "program": "dft", "known_error": "In our tests on 74 crystals, 83 quadrupole couplings of various elements lay typically 10% from the measured ones, and within 25% four times in five, though small ones can be far off."}, "notes": ["The gradients are for atoms at rest. Vzz is the tensor's principal value of largest size. A coupling is the size of eQVzz/h, for the isotope's tabulated quadrupole moment Q (Stone, IAEA, INDC(NDS)-0833, 2021)."], "caution": "Some of these results are doubtful; see the notes after them.", "structure": {"cell": {"a": 4.326, "c": 10.16}, "sites": [["La", "2a", 0, 0, 0], ["Ru", "4e", 0, 0, 0.3845], ["Ga", "4d", 0, 0.5, 0.25]], "relaxed_in": "r²SCAN", "starting_structure": "a calculated one from the Alexandria database"}, "values": {"sites": {"La": {"Vzz_1e21_V_per_m2": 8.35, "asymmetry": 0.0, "isotope": "139La", "quadrupole_coupling_size_MHz": 41.6, "highest_NQR_line_MHz": 8.92}, "Ru": {"Vzz_1e21_V_per_m2": 9.17, "asymmetry": 0.0, "isotope": "101Ru", "quadrupole_coupling_size_MHz": 102, "highest_NQR_line_MHz": 30.6}, "Ga": {"Vzz_1e21_V_per_m2": -2.15, "asymmetry": 0.0, "Vzz_axis": "along c", "isotope": "69Ga", "quadrupole_coupling_size_MHz": 8.87, "highest_NQR_line_MHz": 4.44}}}, "ground_state": {"method": "r²SCAN", "program": "dft", "energy_above_hull_meV_per_atom": 84, "magnetic_order": "none"}, "notes_on_the_results": {"notes": ["By Löwdin's projections, Ga's p orbital along the axis of Vzz holds 0.76 electrons, and the two across it 0.68 each on average. These counts move charge from anions to cations, so they compare only between sites with like neighbours, and to about 0.03 electron. In our tests an imbalance of under 0.2 electron followed the gradient poorly.", "At La and Ru, a coarser mesh of k-points may change the gradient by up to a quarter, or by 0.04 × 10²¹ V/m² where it is small."]}, "run_times": {"this_property": ["r²SCAN single point with electric field gradients, 2 runs (5 atoms): 17 s (2,025 k-points) and 39 s (4,096 k-points) on 4 vCPUs (Intel Xeon).", "r²SCAN single point (5 atoms, 972 k-points): 13 s on 4 vCPUs (Intel Xeon).", "Together these used 4.6 vCPU-minutes."]}}